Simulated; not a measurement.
{"formula": "Sc3Ga3Al2", "space_group": "Cmcm", "property": "electric field gradients and quadrupole couplings", "method": {"name": "r²SCAN", "program": "dft", "known_error": "In our tests on 74 crystals, 83 quadrupole couplings of various elements lay typically 10% from the measured ones, and within 25% four times in five, though small ones can be far off."}, "notes": ["The gradients are for atoms at rest. Vzz is the tensor's principal value of largest size. A coupling is the size of eQVzz/h, for the isotope's tabulated quadrupole moment Q (Stone, IAEA, INDC(NDS)-0833, 2021). A site's number counts its element's sites in the structure's order."], "caution": "Some of these results are doubtful; see the notes after them.", "values": {"sites": {"Sc1": {"Vzz_1e21_V_per_m2": 1.65, "asymmetry": 0.12, "isotope": "45Sc", "quadrupole_coupling_size_MHz": 8.76, "highest_NQR_line_MHz": 1.87}, "Sc2": {"Vzz_1e21_V_per_m2": -1.52, "asymmetry": 0.75, "isotope": "45Sc", "quadrupole_coupling_size_MHz": 8.08, "highest_NQR_line_MHz": 1.63}, "Ga1": {"Vzz_1e21_V_per_m2": -5.5, "asymmetry": 0.35, "isotope": "69Ga", "quadrupole_coupling_size_MHz": 22.8, "highest_NQR_line_MHz": 11.6}, "Ga2": {"Vzz_1e21_V_per_m2": 4.85, "asymmetry": 0.18, "isotope": "69Ga", "quadrupole_coupling_size_MHz": 20.1, "highest_NQR_line_MHz": 10.1}, "Al": {"Vzz_1e21_V_per_m2": 1.24, "asymmetry": 0.5, "Vzz_axis": "at 77° to its shortest bond (to Ga)", "isotope": "27Al", "quadrupole_coupling_size_MHz": 4.39, "highest_NQR_line_MHz": 1.26}}}, "structure": {"cell": {"a": 4.16, "b": 10.396, "c": 13.707}, "sites": [["Sc", "4c", 0, 0.1495, 0.25], ["Sc", "8f", 0, 0.4287, 0.1164], ["Ga", "4c", 0, 0.8663, 0.25], ["Ga", "8f", 0, 0.1063, 0.0437], ["Al", "8f", 0, 0.2814, 0.5999]], "relaxed_in": "r²SCAN", "starting_structure": "a calculated one from the Alexandria database"}, "ground_state": {"method": "r²SCAN", "program": "dft", "energy_above_hull_meV_per_atom": 46, "magnetic_order": "none"}, "notes_on_the_results": {"notes": ["By Löwdin's projections, Al's p orbital along the axis of Vzz holds 0.74 electrons, and the two across it 0.79 each on average. These counts move charge from anions to cations, so they compare only between sites with like neighbours, and to about 0.03 electron. In our tests an imbalance of under 0.2 electron followed the gradient poorly.", "At Sc1, Sc2, Ga1 and Ga2, a coarser mesh of k-points may change the gradient by up to a quarter, or by 0.04 × 10²¹ V/m² where it is small."]}, "run_times": {"this_property": ["r²SCAN single point with electric field gradients, 2 runs (16 atoms): 13 s (288 k-points) and 17 s (648 k-points) on 16 vCPUs (AMD EPYC).", "r²SCAN single point (16 atoms, 288 k-points): 16 s on 16 vCPUs (AMD EPYC).", "Together these used 12 vCPU-minutes."]}}